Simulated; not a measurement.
{"formula": "LiNbO3", "space_group": "R3c", "property": "a dopant's or impurity's charge states, levels and formation energy", "of": {"defect": "Cu on Li's site"}, "series": ["Guests on Li's site in LiNbO3 (R3c)", "Cu on Li's site in different crystals"], "results": {"r²SCAN": {"method": {"name": "r²SCAN supercell at one k-point, searched from several starting structures in PBEsol, corrected for its size, and set against HSE06's band edges, with the energies of the states that are stable or nearly so from a larger supercell of 190 atoms", "program": "VASP 6.6.1 for the supercells and the alignment of the band edges, and our DFT code for the host's permittivities, gap in HSE06 and competing phases, with our own scripts for the search, the relaxations and the size correction", "known_error": "As it's run here, against 45 measured levels of 3d metals on a site (19 in Si or Ge), this method was 0.21 eV off on average, or 17% of the gap (101% at worst), and mostly too high, where guessing mid-gap is 24% off. Any that it didn't find in the gap (8) count as at its edge. That missed our pass mark, since it often mistook the change from one guest to another. As it's run here, 30 levels of 3d metals were 0.19 eV from measured ones on average, or 22% of their mean depth, and mostly too high. Any that it didn't find in the gap (1) count as at its edge. The tests of the method as it's run here weren't blind: the calculation, and our rules for which values count, were refined after results on those cases had been seen, though nothing was fitted to them. With earlier builds and no larger supercell, a blind test passed our mark on 28 levels of Ti to Cu, nearly all in tetrahedral semiconductors, whose depths were 0.18 eV from measured ones on average (21% of the mean depth), though both in gaps of over 3.5 eV were 0.8 eV too high. Formation energies were checked only for 8 interstitial 3d metals in Si, and were 0.43 eV (16%) from measured ones on average, and mostly too low.", "formation_energies": "They are VASP's, all lowered by 0.08 eV, which is our DFT code's difference from it on single points at a charge of +1, each with its own elements. That is because VASP's PAW files here are lighter."}, "values": {"host_band_gap_in_HSE06_eV": 5.03, "stable_charges": [4, 3, 2, 1, 0], "further_charges_may_be_stable": true, "transition_levels": [{"charges": "+4/+3", "above_valence_band_eV": 0.69, "below_conduction_band_eV": 4.34}, {"charges": "+3/+2", "above_valence_band_eV": 0.83, "below_conduction_band_eV": 4.2}, {"charges": "+2/+1", "above_valence_band_eV": 2.04, "below_conduction_band_eV": 2.99}, {"charges": "+1/0", "above_valence_band_eV": 3.01, "below_conduction_band_eV": 2.02}], "formation_energy_with_fermi_level_at_valence_band_top_eV": {"+4": -6.08, "+3": -5.4, "+2": -4.57, "+1": -2.53, "0": 0.48}, "formation_energy_with_fermi_level_in_mid_gap_eV": -0.01, "growth_for_these_energies": {"favours_the_defect": "most", "chemical_potentials_from_elements_at_0_K_eV": {"Cu": 0.0, "Li": -3.01}, "in_equilibrium_with": ["elemental Cu", "solid CuO from the Materials Project", "solid LiNb₃O₈ from the Materials Project"]}, "unpaired_electrons": {"+4": 0, "+3": 1, "+2": 2, "+1": 1, "0": 0}, "capture_of_a_carrier": {"charge_before": 2, "captures": "electron", "zero_phonon_line_eV": 2.99, "relaxation_energy_eV": 0.98, "mean_phonon_energy_meV": 64, "huang_rhys_factor": 15.2, "classical_barrier_to_nonradiative_capture_eV": 1.04, "emission_peak_if_radiative_eV": 2.01, "emission_width_at_300_K_eV": 0.64}}, "bader_charges": {"method": "Bader's partition of r²SCAN's density in our DFT code, on VASP's structures and spins, in units of e. They are usually much smaller than formal charges.", "by_the_cell's_charge": {"+4": {"guest": 1.58, "atom_that_it_replaces": 0.91, "nearest_neighbours": [{"element": "O", "count": 6, "mean_charge": -1.07, "in_the_perfect_crystal": -1.26}]}, "+3": {"guest": 1.52, "atom_that_it_replaces": 0.91, "nearest_neighbours": [{"element": "O", "count": 6, "mean_charge": -1.13, "in_the_perfect_crystal": -1.26}]}, "+2": {"guest": 1.48, "atom_that_it_replaces": 0.91, "nearest_neighbours": [{"element": "O", "count": 6, "mean_charge": -1.2, "in_the_perfect_crystal": -1.26}]}, "+1": {"guest": 1.26, "atom_that_it_replaces": 0.91, "nearest_neighbours": [{"element": "O", "count": 6, "mean_charge": -1.24, "in_the_perfect_crystal": -1.26}]}, "0": {"guest": 0.84, "atom_that_it_replaces": 0.91, "nearest_neighbours": [{"element": "O", "count": 3, "mean_charge": -1.24, "in_the_perfect_crystal": -1.26}]}}}, "second_code": {"method": "Our DFT code repeated the stable states in r²SCAN as single points on VASP's structures and spins, with its own PAW files and its own energies of the elements. It then searched each for a lower electronic state, with the spin free and the atoms held. The structures, the band edges, any change in a larger supercell and any hydrogen-like estimate are taken from the first calculation, so those aren't checked.", "levels_above_valence_band": {"(+4/+3)": {"VASP_eV": 0.69, "dft_eV": 0.72, "difference_as_percent_of_the_gap": 0.6}, "(+3/+2)": {"VASP_eV": 0.83, "dft_eV": 0.86, "difference_as_percent_of_the_gap": 0.8}, "(+2/+1)": {"VASP_eV": 2.04, "dft_eV": 2.07, "difference_as_percent_of_the_gap": 0.6}, "(+1/0)": {"VASP_eV": 3.01, "dft_eV": 3.06, "difference_as_percent_of_the_gap": 1.1}}, "formation_energy_from_the_elements_in_mid_gap": {"VASP_eV": 3.07, "dft_eV": 3.0, "difference_as_percent": -2.5}, "search_by_charge": {"+4": "It found no state more than 0.05 eV lower.", "+3": "It found no state more than 0.05 eV lower.", "+2": "It found no state more than 0.05 eV lower.", "+1": "It found no state more than 0.05 eV lower.", "0": "It found no state more than 0.05 eV lower."}}, "g0w0": {"method": "Our DFT code ran G₀W₀ from r²SCAN, without spin–orbit coupling, on the host's own cell, with a k-mesh of 3×3×3, and on the defect's closed shells, with the supercell's 80 sites and one k-point. A closed shell's quasiparticle gives the level with the atoms held, and our own code corrects that for the cell's size, taking its charge as a point. VASP's energy of the relaxation that follows is added where an electron leaves, and subtracted where one arrives. A level that takes several electrons at once is the mean of its steps. These levels weren't converged in the cell's size or checked against measurements, and a d or f level can depend strongly on the functional from which G₀W₀ starts.", "host's_gap_eV": 5.3, "levels": {"(+4/+3)": {"r²SCAN's_level_as_percent_of_HSE06's_gap": 14, "G₀W₀'s_level_above_its_valence_band_eV": 0.55, "as_percent_of_its_gap": 10, "steps": [{"from_charge": 4, "to_charge": 3, "G₀W₀'s_level_with_the_atoms_held_eV": 1.22, "r²SCAN's_relaxation_energy_eV": 0.66}]}, "(+1/0)": {"r²SCAN's_level_as_percent_of_HSE06's_gap": 60, "doubt": "Our DFT code warned of this quasiparticle, or it mixes several of r²SCAN's orbitals.", "G₀W₀'s_level_above_its_valence_band_eV": 3.79, "as_percent_of_its_gap": 72, "steps": [{"from_charge": 0, "to_charge": 1, "G₀W₀'s_level_with_the_atoms_held_eV": 2.63, "r²SCAN's_relaxation_energy_eV": 1.18, "change_in_a_larger_supercell_eV": -0.01}]}}}}, "HSE06": {"method": {"name": "HSE06 supercell at one k-point, with the atoms relaxed from where r²SCAN left them after a search in PBEsol, and also from where the other hybrid did, and corrected for its size, with r²SCAN's changes of energy in a larger supercell of 190 atoms", "program": "Our DFT code, after the semilocal runs in VASP 6.6.1, with our own scripts for the search, the relaxations and the size correction", "known_error": "As it's run here, against 45 measured levels of 3d metals on a site (19 in Si or Ge), this method was 0.18 eV off on average, or 16% of the gap (101% at worst), where guessing mid-gap is 24% off. Any that it didn't find in the gap (7) count as at its edge. That missed our pass mark, since it often mistook the change from one guest to another. As it's run here, 30 levels of 3d metals were 0.18 eV from measured ones on average, or 21% of their mean depth. Any that it didn't find in the gap (5) count as at its edge. The tests of the method as it's run here weren't blind: the calculation, and our rules for which values count, were refined after results on those cases had been seen, though nothing was fitted to them."}, "values": {"host_band_gap_eV": 5.13, "stable_charges": [4, 3, 2, 1, 0], "further_charges_may_be_stable": true, "transition_levels": [{"charges": "+4/+3", "above_valence_band_eV": 0.22, "below_conduction_band_eV": 4.91}, {"charges": "+3/+2", "above_valence_band_eV": 0.36, "below_conduction_band_eV": 4.77}, {"charges": "+2/+1", "above_valence_band_eV": 1.55, "below_conduction_band_eV": 3.58}, {"charges": "+1/0", "above_valence_band_eV": 3.2, "below_conduction_band_eV": 1.93}], "capture_of_a_carrier": {"charge_before": 0, "captures": "hole", "zero_phonon_line_eV": 3.2, "relaxation_energy_eV": 1.38, "mean_phonon_energy_meV": 52, "huang_rhys_factor": 26.8, "classical_barrier_to_nonradiative_capture_eV": 0.59, "emission_peak_if_radiative_eV": 1.81, "emission_width_at_300_K_eV": 0.72}}}, "DD-RSH-CAM": {"method": {"name": "DD-RSH-CAM supercell at one k-point, with the atoms relaxed from where r²SCAN left them after a search in PBEsol, and also from where the other hybrid did, and corrected for its size, with r²SCAN's changes of energy in a larger supercell of 190 atoms", "program": "Our DFT code, after the semilocal runs in VASP 6.6.1, with our own scripts for the search, the relaxations and the size correction", "known_error": "As it's run here, against 42 measured levels of 3d metals on a site (19 in Si or Ge), this method was 0.23 eV off on average, or 19% of the gap (89% at worst), where guessing mid-gap is 24% off. Any that it didn't find in the gap (7) count as at its edge. That missed our pass mark, since it often mistook the change from one guest to another. It gave no value for 3 more. As it's run here, 27 levels of 3d metals were 0.44 eV from measured ones on average, or 51% of their mean depth. We count that as a miss. Any that it didn't find in the gap (7) count as at its edge. It gave no value for 3 more, which may be the harder ones. The tests of the method as it's run here weren't blind: the calculation, and our rules for which values count, were refined after results on those cases had been seen, though nothing was fitted to them."}, "values": {"host_band_gap_eV": 6.19, "stable_charges": [4, 3, 2, 1, 0, -1], "further_charges_may_be_stable": true, "transition_levels": [{"charges": "+4/+3", "above_valence_band_eV": 0.91, "below_conduction_band_eV": 5.28}, {"charges": "+3/+2", "above_valence_band_eV": 1.31, "below_conduction_band_eV": 4.89}, {"charges": "+2/+1", "above_valence_band_eV": 1.78, "below_conduction_band_eV": 4.41}, {"charges": "+1/0", "above_valence_band_eV": 4.9, "below_conduction_band_eV": 1.29}, {"charges": "0/-1", "above_valence_band_eV": 5.62, "below_conduction_band_eV": 0.57}], "capture_of_a_carrier": {"charge_before": 2, "captures": "electron", "zero_phonon_line_eV": 4.41, "relaxation_energy_eV": 1.36, "mean_phonon_energy_meV": 73, "huang_rhys_factor": 18.6, "classical_barrier_to_nonradiative_capture_eV": 1.71, "emission_peak_if_radiative_eV": 3.05, "emission_width_at_300_K_eV": 0.79}}}}, "formation_energy_from_the_elements_in_mid_gap": {"about": "The guest comes from its element at 0 K, and any atom that it replaces returns to its own, so no compound limits their chemical potentials. The Fermi level is in the middle of HSE06's gap, and each method has its own lowest charge there. The elements have r²SCAN's structures and magnetic orders in each method, but for weak moments and moves worth under 0.05 eV, and any change that r²SCAN found in a larger supercell is added in each. Unless it's noted otherwise, the r²SCAN and rev-vdW-DF2 values are VASP's, shifted by our DFT code's difference from it on single points in r²SCAN. The HSE06 value comes from the same code and supercells as its levels, with no dispersion forces. The rev-vdW-DF2 value comes from single points in VASP on r²SCAN's structures and spins, at each charge within 0.5 eV of the lowest in r²SCAN. HSE06's and rev-vdW-DF2's formation energies haven't been checked against measurements.", "r²SCAN": {"program": "VASP, shifted towards our DFT code", "charge": 1, "energy_eV": 3.0}, "HSE06": {"program": "our DFT code", "charge": 1, "energy_eV": 2.73, "by_charge_with_fermi_level_at_valence_band_top_eV": {"+4": -1.96, "+3": -1.74, "+2": -1.38, "+1": 0.17, "0": 3.37}}, "rev-vdW-DF2": {"program": "VASP, shifted towards our DFT code", "charge": 1, "energy_eV": 3.33}, "agreement": {"on_the_sign": "they agree", "spread_eV": 0.6, "spread_as_percent_of_the_mean_size": 20}}, "explaining_quantities": {"about": "These are for the first supercell, and the charges that came out stable, except those whose energy is only an estimate. Each functional relaxes from the last one's structure, and stops once it's predicted to gain under 8 meV more (16 in r²SCAN, after its first step), so distances may be a few hundredths of an Å off its own minimum, or still the last one's. One k-point can split bonds that should be equal, by as much as 6% for a soft centre in a narrow gap, and so a splitting of that size doesn't show a real distortion. A guest's move off its site may be false too. Orbitals are Kohn–Sham ones at the supercell's one k-point, which misses the band edges, and count from that functional's own valence-band top with no correction for the cell's charge, so they aren't transition levels. The nearest atoms needn't all be bonded.", "host_band_edges_on_r²SCAN's_structure_with_the_mean_potentials_aligned": {"r²SCAN": {"valence_band_top_eV": 0.0, "conduction_band_bottom_eV": 3.94}, "HSE06": {"valence_band_top_eV": -0.71, "conduction_band_bottom_eV": 4.32}}, "host_static_permittivity_in_r²SCAN_principal_values": [24.3, 39.6, 39.6], "r²SCAN": {"moments_and_shares": "within VASP's atomic spheres", "nearest_atoms_of_the_replaced_atom_Å": {"O": [2.03, 2.03, 2.03, 2.23, 2.23, 2.23]}, "by_charge": {"+4": {"nearest_atoms_Å": {"O": [1.89, 1.9, 1.9, 1.93]}, "guest_off_its_site_Å": 0.23, "largest_move_of_a_host_atom_Å": 0.21, "the_cell's_moment_μB": 0, "highest_filled_orbital": {"eV": -0.06, "percent_on_the_guest": 0}, "lowest_empty_orbital": {"eV": 0.49, "percent_on_the_guest": 34}}, "+3": {"nearest_atoms_Å": {"O": [1.89, 1.91, 1.91, 2.05, 2.05]}, "guest_off_its_site_Å": 0.21, "largest_move_of_a_host_atom_Å": 0.2, "the_cell's_moment_μB": 1, "moment_on_the_guest_μB": 0.44, "highest_filled_orbital": {"eV": 0.04, "percent_on_the_guest": 25}, "lowest_empty_orbital": {"eV": 0.59, "percent_on_the_guest": 35}}, "+2": {"nearest_atoms_Å": {"O": [1.99, 1.99, 1.99, 2.01, 2.01, 2.01]}, "guest_off_its_site_Å": 0.17, "largest_move_of_a_host_atom_Å": 0.11, "the_cell's_moment_μB": 2, "moment_on_the_guest_μB": 0.95, "highest_filled_orbital": {"eV": 0.08, "percent_on_the_guest": 23}, "lowest_empty_orbital": {"eV": 1.6, "percent_on_the_guest": 53}}, "+1": {"nearest_atoms_Å": {"O": [1.98, 1.98, 2.02, 2.07, 2.15, 2.31]}, "guest_off_its_site_Å": 0.09, "largest_move_of_a_host_atom_Å": 0.14, "the_cell's_moment_μB": 1, "moment_on_the_guest_μB": 0.67, "highest_filled_orbital": {"eV": 1.4, "percent_on_the_guest": 67}, "lowest_empty_orbital": {"eV": 2.37, "percent_on_the_guest": 67}}, "0": {"nearest_atoms_Å": {"O": [1.94, 1.94, 1.96, 2.76, 2.78, 2.79]}, "guest_off_its_site_Å": 0.63, "largest_move_of_a_host_atom_Å": 0.08, "the_cell's_moment_μB": 0, "highest_filled_orbital": {"eV": 2.24, "percent_on_the_guest": 81}, "lowest_empty_orbital": {"eV": 3.89, "percent_on_the_guest": 1}}}}, "HSE06": {"moments_and_shares": "Hirshfeld's and Voronoi's, in our DFT code", "nearest_atoms_of_the_replaced_atom_Å": {"O": [2.06, 2.06, 2.06, 2.24, 2.25, 2.25]}, "by_charge": {"+4": {"nearest_atoms_Å": {"O": [1.87, 1.87]}, "guest_off_its_site_Å": 0.28, "largest_move_of_a_host_atom_Å": 0.26, "the_cell's_moment_μB": 0, "highest_filled_orbital": {"eV": -0.05, "percent_on_the_guest": 0}, "lowest_empty_orbital": {"eV": 1.51, "percent_on_the_guest": 30}}, "+3": {"nearest_atoms_Å": {"O": [1.87, 2.02, 2.09]}, "guest_off_its_site_Å": 0.27, "largest_move_of_a_host_atom_Å": 0.25, "the_cell's_moment_μB": 1, "moment_on_the_guest_μB": 0.47, "highest_filled_orbital": {"eV": -0.07, "percent_on_the_guest": 0}, "lowest_empty_orbital": {"eV": 1.67, "percent_on_the_guest": 32}}, "+2": {"nearest_atoms_Å": {"O": [1.98, 1.99, 1.99, 2.01, 2.01, 2.01]}, "guest_off_its_site_Å": 0.22, "largest_move_of_a_host_atom_Å": 0.15, "the_cell's_moment_μB": 2, "moment_on_the_guest_μB": 1.07, "highest_filled_orbital": {"eV": -0.07, "percent_on_the_guest": 2}, "lowest_empty_orbital": {"eV": 2.89, "percent_on_the_guest": 50}}, "+1": {"nearest_atoms_Å": {"O": [2.0, 2.01, 2.03, 2.08, 2.18, 2.31]}, "guest_off_its_site_Å": 0.11, "largest_move_of_a_host_atom_Å": 0.13, "the_cell's_moment_μB": 1, "moment_on_the_guest_μB": 0.76, "highest_filled_orbital": {"eV": 0.57, "percent_on_the_guest": 36}, "lowest_empty_orbital": {"eV": 4.23, "percent_on_the_guest": 64}}, "0": {"nearest_atoms_Å": {"O": [2.0, 2.0, 2.01, 2.78, 2.79, 2.8]}, "guest_off_its_site_Å": 0.61, "largest_move_of_a_host_atom_Å": 0.07, "the_cell's_moment_μB": 0, "highest_filled_orbital": {"eV": 2.06, "percent_on_the_guest": 78}, "lowest_empty_orbital": {"eV": 5.18, "percent_on_the_guest": 0}}}}, "DD-RSH-CAM": {"moments_and_shares": "Hirshfeld's and Voronoi's, in our DFT code", "nearest_atoms_of_the_replaced_atom_Å": {"O": [2.08, 2.08, 2.08, 2.25, 2.26, 2.26]}, "by_charge": {"+4": {"nearest_atoms_Å": {"O": [1.95, 1.95, 1.97, 1.97, 2.09]}, "guest_off_its_site_Å": 0.15, "largest_move_of_a_host_atom_Å": 0.35, "the_cell's_moment_μB": 0, "moment_on_the_guest_μB": 1.37, "highest_filled_orbital": {"eV": -0.07, "percent_on_the_guest": 0}, "lowest_empty_orbital": {"eV": 3.39, "percent_on_the_guest": 1}}, "+3": {"nearest_atoms_Å": {"O": [1.95, 1.95, 1.97, 1.98, 1.99, 2.0]}, "guest_off_its_site_Å": 0.2, "largest_move_of_a_host_atom_Å": 0.36, "the_cell's_moment_μB": 3, "moment_on_the_guest_μB": 1.35, "highest_filled_orbital": {"eV": -0.07, "percent_on_the_guest": 0}, "lowest_empty_orbital": {"eV": 3.57, "percent_on_the_guest": 1}}, "+2": {"nearest_atoms_Å": {"O": [1.97, 1.97, 1.97, 2.0, 2.0, 2.0]}, "guest_off_its_site_Å": 0.22, "largest_move_of_a_host_atom_Å": 0.18, "the_cell's_moment_μB": 2, "moment_on_the_guest_μB": 1.34, "highest_filled_orbital": {"eV": -0.08, "percent_on_the_guest": 0}, "lowest_empty_orbital": {"eV": 4.88, "percent_on_the_guest": 57}}, "+1": {"nearest_atoms_Å": {"O": [2.01, 2.02, 2.05, 2.09, 2.17, 2.28]}, "guest_off_its_site_Å": 0.1, "largest_move_of_a_host_atom_Å": 0.12, "the_cell's_moment_μB": 1, "moment_on_the_guest_μB": 0.88, "highest_filled_orbital": {"eV": 0.15, "percent_on_the_guest": 13}, "lowest_empty_orbital": {"eV": 6.2, "percent_on_the_guest": 1}}, "0": {"nearest_atoms_Å": {"O": [2.04, 2.04, 2.04, 2.76, 2.77, 2.77]}, "guest_off_its_site_Å": 0.58, "largest_move_of_a_host_atom_Å": 0.09, "the_cell's_moment_μB": 0, "highest_filled_orbital": {"eV": 1.52, "percent_on_the_guest": 74}, "lowest_empty_orbital": {"eV": 6.25, "percent_on_the_guest": 0}}, "-1": {"nearest_atoms_Å": {"O": [2.04, 2.05, 2.05, 2.77, 2.77, 2.83]}, "guest_off_its_site_Å": 0.61, "largest_move_of_a_host_atom_Å": 0.14, "the_cell's_moment_μB": 1, "moment_on_the_guest_μB": 0.0, "highest_filled_orbital": {"eV": 4.71, "percent_on_the_guest": 0}, "lowest_empty_orbital": {"eV": 6.05, "percent_on_the_guest": 0}}}}}, "structure": {"host": {"relaxed_in": "r²SCAN", "relaxed_by": "our DFT code", "cell": {"a": 5.138, "c": 13.884}, "sites": [["Li", "6a", 0, 0, 0], ["Nb", "6a", 0, 0, 0.2181], ["O", "18b", 0.0448, 0.3435, 0.2812]], "starting_structure": "a measured one from the Crystallography Open Database"}, "defect_in_r²SCAN": {"supercell_vectors_Å": [[-5.138, -8.899, 0.0], [-10.275, 0.0, 0.0], [-5.138, -2.966, -9.256]], "the_16_nearest_atoms_from_the_guest_by_charge_Å": {"+4": [["O", 0.83, 1.2, 1.21], ["O", 0.63, -1.32, 1.21], ["O", -1.45, 0.12, 1.21], ["O", 1.69, 0.01, -0.91], ["O", -0.84, -1.48, -0.9], ["O", -0.86, 1.46, -0.92], ["Nb", 0.0, 0.0, 2.91], ["Nb", -2.65, 1.63, 0.39], ["Nb", -0.09, -3.11, 0.4], ["Nb", 2.74, 1.49, 0.39], ["O", 1.7, 2.75, -0.99], ["O", 1.53, -2.85, -0.99], ["O", -3.24, 0.1, -0.99], ["Nb", 2.56, -1.57, -1.9], ["Nb", -2.64, -1.44, -1.9], ["Nb", 0.07, 3.01, -1.9]], "+3": [["O", 0.83, 1.19, 1.21], ["O", 0.63, -1.32, 1.23], ["O", -0.84, -1.47, -0.89], ["O", -0.86, 1.47, -0.89], ["O", 1.82, 0.03, -0.94], ["O", -1.54, 0.13, 1.34], ["Nb", 0.0, 0.0, 2.91], ["Nb", -2.64, 1.58, 0.47], ["Nb", -0.06, -3.09, 0.42], ["Nb", 2.74, 1.48, 0.4], ["O", -3.24, 0.09, -0.96], ["O", 1.55, -2.85, -0.97], ["O", 1.7, 2.77, -0.96], ["Nb", 0.06, 2.99, -1.86], ["Nb", -2.62, -1.44, -1.86], ["Nb", 2.58, -1.53, -1.86]], "+2": [["O", -0.91, 1.53, -0.89], ["O", -0.87, -1.56, -0.89], ["O", 1.78, 0.03, -0.89], ["O", 0.86, 1.25, 1.32], ["O", 0.65, -1.37, 1.32], ["O", -1.52, 0.12, 1.32], ["Nb", 0.0, 0.0, 2.91], ["Nb", -2.63, 1.56, 0.49], ["Nb", -0.03, -3.06, 0.49], ["Nb", 2.67, 1.5, 0.49], ["O", 1.69, 2.78, -0.92], ["O", -3.25, 0.08, -0.93], ["O", 1.56, -2.85, -0.92], ["Nb", 2.56, -1.53, -1.81], ["Nb", 0.03, 2.99, -1.81], ["Nb", -2.6, -1.46, -1.81]], "+1": [["O", -0.86, -1.59, -0.8], ["O", 1.8, 0.01, -0.83], ["O", 0.86, 1.21, 1.38], ["O", -1.52, 0.09, 1.4], ["O", -1.04, 1.65, -0.89], ["O", 0.71, -1.54, 1.58], ["Nb", 0.01, -0.02, 2.95], ["Nb", -2.61, 1.51, 0.58], ["Nb", 2.64, 1.48, 0.56], ["Nb", 0.02, -3.03, 0.63], ["O", 1.66, 2.77, -0.83], ["O", -3.25, 0.05, -0.84], ["O", 1.56, -2.87, -0.83], ["Nb", -2.58, -1.48, -1.72], ["Nb", 2.57, -1.53, -1.73], ["Nb", 0.01, 2.99, -1.74]], "0": [["O", -0.89, -1.72, -0.14], ["O", -1.02, 1.65, -0.15], ["O", 1.95, 0.07, -0.14], ["O", -1.59, 0.12, 2.25], ["O", 0.94, 1.34, 2.25], ["O", 0.73, -1.46, 2.26], ["O", -1.66, -0.18, -2.44], ["O", 0.72, 1.54, -2.43], ["O", 1.01, -1.37, -2.44], ["Nb", -2.59, -1.48, -1.02], ["Nb", 0.04, 3.01, -1.02], ["Nb", 2.61, -1.51, -1.02], ["Nb", -2.55, 1.48, 1.33], ["O", -3.24, 0.06, -0.11], ["Nb", 0.03, -2.96, 1.34], ["O", 1.6, -2.85, -0.11]]}}}, "notes": {"on all the methods": ["Charges from +4 to −2 were calculated, in a supercell of 80 atoms whose images lie 10.3 Å apart. There, at one mean-value k-point, away from Γ, VASP relaxed 83 defect structures with PBEsol, and then, with r²SCAN, the best at each charge that the defect held. A relaxation stops, often at its first step in the second functional, once it is predicted to gain under 4 meV more in the first or 8 meV in the second (16 after its first step), and that gain is counted. One that runs out of steps may have up to 50 meV left. The size correction (after Kumagai and Oba) uses a static permittivity of 24 to 40 by axis. Of the structures in PBEsol, 36 began from random distortions, at charges of +4, +3, +2, +1, 0, −1 and −2, and twelve of these came to no usable end. Where PBEsol left other forms near the best there, the lowest few were relaxed in r²SCAN too. Last, eight in PBEsol began from the best structure of a nearby charge. That stage found no clearly lower state that is counted. Since the first supercell's size can decide between close structures, one more of them, at a charge of −1, was relaxed in r²SCAN in a larger one too. No clearly lower state came of that.", "An electron that might trap itself beside it wasn't sought.", "Only the nearest neighbours are listed, so longer bonds may be left out.", "Every value leaves out spin–orbit coupling, which in r²SCAN narrows the host's gap by 0.04 eV (1%).", "The host was relaxed with its symmetry kept. On a coarser k-mesh that both codes took, VASP's gap with the supercell's PAW files differs from our DFT code's in HSE06 by −0.108 eV (−2.2%), and in DD-RSH-CAM by −0.125 eV (−2.1%). The conduction-band bottom is set by our DFT code's gap, so depths below it from VASP's cells would change by as much against VASP's own.", "DD-RSH-CAM's share of exact exchange comes from the electronic permittivity in r²SCAN, and wasn't made self-consistent. Fitted to the screening in the random-phase approximation on r²SCAN's bands, its inverse range is 1.40 Å⁻¹.", "The search can still miss a lower structure. In 91 settled defects of a random sample, twelve further random starting structures at each charge that they held lowered the least energy at some Fermi level by over 0.1 eV in 11, in r²SCAN's first supercell. The median of those falls was 0.4 eV (17% of the gap), and the largest 1.9 eV. Counting unstable charges too, 27 of 424 states fell by over 0.1 eV. This record's values include no such further random structures.", "To scale any error here, 0.1 eV is 2% of this crystal's gap in HSE06. The tests and other runs of ours that the methods' notes cite mostly used earlier builds of the programs."], "on r²SCAN": ["Aligned by the mean electrostatic potential, HSE06's valence-band top lies 0.71 eV below r²SCAN's, and its conduction-band bottom 0.38 eV above r²SCAN's, whose gap is 3.94 eV with the supercell's settings. Unless it is said below, a deep level stays put while those edges move, so its depth changes by that edge's shift.", "With r²SCAN, VASP also relaxed the states that are stable or nearly so in a larger supercell, of 190 atoms whose images lie 13.7 Å apart, and corrected them likewise. That changed their energies by −0.09 eV at +4, −0.09 eV at +3, −0.04 eV at +2, +0.01 eV at +1, −0.01 eV at 0 and +0.10 eV at −1. The results include those changes, while the structures and the relaxation that follows a capture are the first cell's. Any other charge takes the change of the nearest one that was repeated. Counting from the valence-band top, the first cell alone gave (+4/+3) at 0.69 eV; (+3/+2) at 0.78 eV; (+2/+1) at 1.99 eV; (+1/0) at 3.03 eV; (0/−1) at 4.79 eV.", "At a charge of 0, it has 3 O at 1.95 Å, where Li had 6 O at 2.05 to 2.24 Å (of which 3 O are now 2.76 to 2.79 Å away), and lies 0.6 Å off the site. At a charge of +1, with one unpaired electron and 67% of the atoms' spin on one Cu, it has 6 O at 1.98 to 2.31 Å, where Li had 6 O at 2.05 to 2.24 Å. At a charge of +2, with two unpaired electrons and 49% of the atoms' spin on one Cu, it has 6 O at 2.00 Å, where Li had 6 O at 2.05 to 2.24 Å. At a charge of +3, with one unpaired electron and 68% of the atoms' spin on one Cu and one O, it has 6 O at 1.89 to 2.05 Å, where Li had 6 O at 2.05 to 2.24 Å. At a charge of +4, it has 6 O at 1.89 to 1.93 Å, where Li had 6 O at 2.05 to 2.24 Å.", "At a charge of +2 the defect can capture an electron from the conduction-band bottom, which frees 2.99 eV. The atoms then move, by 2.0 amu^½ Å in mass-weighted distance, and give 0.98 eV to phonons, so the emission peaks at 2.01 eV. Of that relaxation, 0.34 eV is the correction for the cell's size, mostly for the ions' polarisation beyond it. The motion and its forces are only those within the cell. By the forces that set off that motion, the phonons' mean energy is 64 meV, and so the Huang–Rhys factor is 15. That makes the band 0.59 eV wide at half its height in the cold, and 0.64 eV at 300 K. The two states' parabolas cross 1.0 eV up, which is the classical barrier to capture without light. Any error in HSE06's gap passes into these energies. Stiff modes rule the phonons' mean energy, so the Huang–Rhys factor is a lower bound. This isn't the light of a transition within Cu's own d or f shells, which wasn't calculated. The electron is taken from its band's edge, though by this method it first traps itself in this crystal, by 0.37 eV, which would lower the zero-phonon line by as much. In our tests of an earlier version of this method in GaN, emission peaks were 0.15 to 0.9 eV too low, or 4 to 26% of its gap.", "Where Cu has a partly filled d or f shell, its levels are less sure, since r²SCAN misplaces such a shell.", "These further numbers aren't settled. States at a charge of −1 and −2 aren't counted, since a carrier is too loosely held for this method to be trusted on its energy. If they are counted, then by r²SCAN's own states, at +4, +3, +2, +1, 0, −1 and −2, (0/−1) lies 0.13 eV below the conduction-band bottom, and (−1/−2) lies 0.11 eV below the conduction-band bottom. A carrier in a wide orbital is counted from its band edge there, and moves with it from r²SCAN to HSE06. The energy of so spread an electron depends on the cell. At its one k-point, the perfect crystal's lowest empty level lies 0.00 eV above the conduction-band bottom.", "O₂ is taken as no richer than at 1000 K and 1 bar, and all else is at 0 K. With the Fermi level less than 2.53 eV above the valence-band top its energy is below zero, so it would form until it had pushed the Fermi level back.", "The level (+4/+3) lies inside r²SCAN's own valence band, and would leave the gap if it moved with that edge to HSE06's. By this method, the last hole at a charge of +4 and +3 is bound hardly more deeply, if at all, than one that traps itself in the perfect crystal, which gains 0.74 eV with its self-interaction avoided. So it may belong or pass to the host, and those charges may not be stable. The charge +3 is stable by only 0.07 eV, which is within this method's error, so it may not be stable at all. In such a compound of Nb, HSE06's gap may be too wide as well as too narrow, and the levels' depths err with it. The edges' error also passes into the formation energies of charged states, and of those with a shallow or localised carrier.", "The chemical potentials rest on energies at 0 K in r²SCAN, by our DFT code, of the elements, the host and any competing phases, each relaxed within its symmetry and searched for lower magnetic states in small cells. Those phases were picked from lists of known and predicted crystals by earlier calculations and learned potentials' estimates, so one may have been missed. Unmeasured cells that seem to be only the host with a little of the guest weren't counted.", "No charge more positive than +4 was calculated, though it may reach one, so a level may be missing, and the formation energy too high."], "on HSE06": ["Our DFT code then relaxed the perfect cell and nine of the defect's structures in HSE06, on the same lattice. The perfect cell's atoms moved by up to 0.06 Å, which gained 0.96 eV, and the defect's structures were given the same moves beforehand. The valence-band top and the gap of 5.13 eV are HSE06's by our DFT code for the crystal's own cell, whose atoms were relaxed likewise, but on a k-mesh and with its symmetry kept. That widened the gap by 0.10 eV.", "At each structure's end our DFT code searched for a lower electronic state, with the net spin free. The atoms were held in that search, so it can miss a state that is lower only once they have moved. For the states that count it found none more than 0.03 eV lower.", "At a charge of +4 the defect was also relaxed from the structure and spin that it has in DD-RSH-CAM, which gave no clearly lower state that it holds tightly. At a charge of +3 the defect was also relaxed from the structure and spin that it has in DD-RSH-CAM, which gave no clearly lower state that it holds tightly.", "With r²SCAN, VASP also relaxed the states that are stable or nearly so in a larger supercell, of 190 atoms whose images lie 13.7 Å apart, and corrected them likewise. That changed their energies by −0.09 eV at +4, −0.09 eV at +3, −0.04 eV at +2, +0.01 eV at +1, −0.01 eV at 0 and +0.10 eV at −1. HSE06 wasn't run in that cell, and its energies at those charges are given the same changes. Any other charge takes the change of the nearest one that was repeated.", "As the Fermi level rises through the gap, the defect's charge goes from +4 to +3, then +2, then +1, then 0. (+4/+3) lies 0.22 eV above the valence-band top and 4.91 eV below the conduction-band bottom. (+3/+2) lies 0.36 eV above the valence-band top and 4.77 eV below the conduction-band bottom. (+2/+1) lies 1.55 eV above the valence-band top and 3.58 eV below the conduction-band bottom. (+1/0) lies 3.20 eV above the valence-band top and 1.93 eV below the conduction-band bottom. No negative state was found to be stable in the gap.", "Counting from the valence-band top, the study from r²SCAN's energies, in HSE06's gap of 5.03 eV on r²SCAN's structure, has (+4/+3) at 0.69 eV; (+3/+2) at 0.83 eV; (+2/+1) at 2.04 eV; (+1/0) at 3.01 eV.", "At a charge of 0, it has 3 O at 2.00 Å, where Li had 6 O at 2.09 to 2.26 Å (of which 3 O are now 2.79 Å away), and lies 0.6 Å off the site. At a charge of +1, with one unpaired electron and 76% of the atoms' spin on one Cu, it has 6 O at 2.00 to 2.31 Å, where Li had 6 O at 2.09 to 2.26 Å. At a charge of +2, with two unpaired electrons and 53% of the atoms' spin on one Cu, it has 6 O at 1.98 to 2.01 Å, where Li had 6 O at 2.09 to 2.26 Å.", "The defect's own relaxation in HSE06 gained 0.14 eV at +4, 0.09 eV at +3, 0.05 eV at +2, 0.01 eV at +1 and 0.01 eV at 0.", "At a charge of 0 the defect can capture a hole from the valence-band top, which frees 3.20 eV. The atoms then move, by 6.1 amu^½ Å in mass-weighted distance, and give 1.38 eV to phonons, so the emission peaks at 1.81 eV. Of that relaxation, 0.37 eV is the correction for the cell's size, mostly for the ions' polarisation beyond it. The motion and its forces are only those within the cell. By the forces that set off that motion, the phonons' mean energy is 52 meV, and so the Huang–Rhys factor is 27. That makes the band 0.63 eV wide at half its height in the cold, and 0.72 eV at 300 K. The two states' parabolas cross 0.59 eV up, which is the classical barrier to capture without light. Any error in HSE06's gap passes into these energies. Stiff modes rule the phonons' mean energy, so the Huang–Rhys factor is a lower bound. This isn't the light of a transition within Cu's own d or f shells, which wasn't calculated. This hybrid's light, as it's calculated here, wasn't checked against measurement.", "Where Cu has a partly filled d or f shell, its levels are less sure, since its starting structures and spins come from semilocal functionals, and a hybrid too can misplace such a shell. That near the valence-band top, and at so high a charge, (+4/+3) may not lie in the gap at all, given the error of the correction for the cell's size.", "These further numbers aren't settled. States at a charge of −1 and −2 aren't counted, since a carrier is held only weakly or loosely, and a distortion that wasn't calculated might trap it. If they are counted, then by HSE06's own states, at +4, +3, +2, +1, 0, −1 and −2, (0/−2) lies 0.36 eV below the conduction-band bottom, and the uncounted state at a charge of −1 misses being stable by 0.07 eV. The energy of so spread an electron depends on the cell. At its one k-point, the perfect crystal's lowest empty level lies 0.10 eV above the conduction-band bottom, and the electron gains up to 0.15 eV by exchange with itself.", "The charge +3 is stable by only 0.07 eV, which is within this method's error, so it may not be stable at all. In the study in r²SCAN, the last hole at a charge of +4 and +3 is bound hardly more deeply, if at all, than one that traps itself in the perfect crystal, which gains 0.74 eV with its self-interaction avoided. So it may belong or pass to the host, and those charges may not be stable. In such a compound of Nb, HSE06's gap may be too wide as well as too narrow, and the levels' depths err with it.", "The search can miss holes that are trapped on separate anions, and the hybrid was given a further start for them only where its notes say so, on one choice of atoms. So a state with several holes may lie lower than any here, by some tenths of an eV or more, which would move or add levels on the valence band's side."], "on DD-RSH-CAM": ["Our DFT code then relaxed the perfect cell and nine of the defect's structures in DD-RSH-CAM, on the same lattice. The perfect cell's atoms moved by up to 0.08 Å, which gained 1.75 eV, and the defect's structures were given the same moves beforehand. The valence-band top and the gap of 6.19 eV are DD-RSH-CAM's by our DFT code for the crystal's own cell, whose atoms were relaxed likewise, but on a k-mesh and with its symmetry kept. That widened the gap by 0.16 eV. DD-RSH-CAM's share of exact exchange falls from 100% at short range to 20% at long range, which is the inverse of the crystal's electronic permittivity, and is half way between at 0.3 Å. Where a band edge is made of d levels whose shell isn't full, DD-RSH-CAM's gap can be far too wide: by 1 to 3 eV in the monoxides from MnO to NiO (Liu et al., 2020, J. Phys.: Condens. Matter 32, 015502). In our tests it is 0.7 eV too wide in TiO₂, whose shell is empty, and in LiCoO₂, whose cobalt has no moment, it is 6.5 eV where HSE06 gives 4.2.", "At each structure's end our DFT code searched for a lower electronic state, with the net spin free. The atoms were held in that search, so it can miss a state that is lower only once they have moved. At a charge of +4 the state that counts is that search's, with opposed moments and no net spin, and lies 2.25 eV below the state with no net spin from which the search began, which is part of its gain on relaxing. At a charge of +3 the state that counts is that search's, with three unpaired electrons, and lies 0.11 eV below the state with one unpaired electron from which the search began, which is part of its gain on relaxing.", "At a charge of +4 the defect was also relaxed from the structure and spin that it has in HSE06, which gave no clearly lower state that it holds tightly. At a charge of +3 the defect was also relaxed from the structure and spin that it has in HSE06, which gave no clearly lower state that it holds tightly.", "With r²SCAN, VASP also relaxed the states that are stable or nearly so in a larger supercell, of 190 atoms whose images lie 13.7 Å apart, and corrected them likewise. That changed their energies by −0.09 eV at +4, −0.09 eV at +3, −0.04 eV at +2, +0.01 eV at +1, −0.01 eV at 0 and +0.10 eV at −1. DD-RSH-CAM wasn't run in that cell, and its energies at those charges are given the same changes. Any other charge takes the change of the nearest one that was repeated.", "As the Fermi level rises through the gap, the defect's charge goes from +4 to +3, then +2, then +1, then 0, then −1. (+4/+3) lies 0.91 eV above the valence-band top and 5.28 eV below the conduction-band bottom. (+3/+2) lies 1.31 eV above the valence-band top and 4.89 eV below the conduction-band bottom. (+2/+1) lies 1.78 eV above the valence-band top and 4.41 eV below the conduction-band bottom. (+1/0) lies 4.90 eV above the valence-band top and 1.29 eV below the conduction-band bottom. (0/−1) lies 5.62 eV above the valence-band top and 0.57 eV below the conduction-band bottom.", "Counting from the valence-band top, the study from r²SCAN's energies, in HSE06's gap of 5.0 eV, has (+4/+3) at 0.69 eV; (+3/+2) at 0.83 eV; (+2/+1) at 2.04 eV; (+1/0) at 3.01 eV. That puts (+4/+3) 4.34 eV, (+3/+2) 4.20 eV, (+2/+1) 2.99 eV and (+1/0) 2.02 eV below HSE06's conduction-band bottom.", "At a charge of 0, it has 3 O at 2.04 Å, where Li had 6 O at 2.10 to 2.27 Å (of which 3 O are now 2.77 Å away), and lies 0.6 Å off the site. At a charge of +1, with one unpaired electron and 87% of the atoms' spin on one Cu, it has 6 O at 2.01 to 2.28 Å, where Li had 6 O at 2.10 to 2.27 Å. At a charge of −1, with one unpaired electron and 91% of the atoms' spin on eight Nb, it has 3 O at 2.05 Å, where Li had 6 O at 2.10 to 2.27 Å (of which 3 O are now 2.77 to 2.83 Å away), and lies 0.6 Å off the site. At a charge of +2, with two unpaired electrons and 66% of the atoms' spin on one Cu, it has 6 O at 1.97 to 2.00 Å, where Li had 6 O at 2.10 to 2.27 Å. At a charge of +3, with three unpaired electrons and 76% of the atoms' spin on one Cu and one O, it has 6 O at 1.95 to 2.00 Å, where Li had 6 O at 2.10 to 2.27 Å.", "The defect's own relaxation in DD-RSH-CAM gained 2.56 eV at +4, 0.89 eV at +3, 0.18 eV at +2, 0.04 eV at +1, 0.04 eV at 0 and 0.07 eV at −1.", "At a charge of +2 the defect can capture an electron from the conduction-band bottom, which frees 4.41 eV. The atoms then move, by 2.2 amu^½ Å in mass-weighted distance, and give 1.36 eV to phonons, so the emission peaks at 3.05 eV. Of that relaxation, 0.38 eV is the correction for the cell's size, mostly for the ions' polarisation beyond it. The motion and its forces are only those within the cell. By the forces that set off that motion, the phonons' mean energy is 73 meV, and so the Huang–Rhys factor is 19. That makes the band 0.74 eV wide at half its height in the cold, and 0.79 eV at 300 K. The two states' parabolas cross 1.7 eV up, which is the classical barrier to capture without light. Any error in DD-RSH-CAM's gap passes into these energies. Stiff modes rule the phonons' mean energy, so the Huang–Rhys factor is a lower bound. This isn't the light of a transition within Cu's own d or f shells, which wasn't calculated. This hybrid's light, as it's calculated here, wasn't checked against measurement.", "Where Cu has a partly filled d or f shell, its levels are less sure, since its starting structures and spins come from semilocal functionals, and a hybrid too can misplace such a shell.", "These further numbers aren't settled. A state at a charge of −2 isn't counted, since a carrier is held only weakly or loosely, and a distortion that wasn't calculated might trap it. If it is counted, then by DD-RSH-CAM's own states, at +4, +3, +2, +1, 0, −1 and −2, (0/−2) lies 0.65 eV below the conduction-band bottom.", "In the study in r²SCAN, the last hole at a charge of +4 and +3 is bound hardly more deeply, if at all, than one that traps itself in the perfect crystal, which gains 0.74 eV with its self-interaction avoided. So it may belong or pass to the host, and those charges may not be stable. The study in r²SCAN doesn't count a charge of −1, since a carrier is too loosely held there. By that study one electron traps itself in the perfect crystal, and gains 0.37 eV. So the last electron may belong or pass to the host, and that charge may not be stable.", "The search can miss holes that are trapped on separate anions, and the hybrid was given a further start for them only where its notes say so, on one choice of atoms. So a state with several holes may lie lower than any here, by some tenths of an eV or more, which would move or add levels on the valence band's side.", "No charge more positive than +4 was calculated, though it may reach one, so a level may be missing, and the formation energy too high."]}, "run_times": ["HSE06 single point, with a search for lower states, in our DFT code, 2 runs (80 atoms): 359 to 1,545 s each on 8 vCPUs (AMD EPYC).", "HSE06 relaxation, with a search for lower states, in our DFT code, 10 runs (80 atoms): 281 to 4,921 s each on 8 vCPUs (AMD EPYC, Intel Xeon).", "HSE06 band edges of the host in our DFT code (10 atoms): 14 s on 16 vCPUs (AMD EPYC).", "HSE06 relaxation of the host's own cell in our DFT code (10 atoms): 31 s on 8 vCPUs (AMD EPYC).", "HSE06 band edges of the host in our DFT code (10 atoms): 104 s on 8 vCPUs (Intel Xeon).", "DD-RSH-CAM single point, with a search for lower states, in our DFT code, 2 runs (80 atoms): 384 to 4,097 s each on 8 vCPUs (AMD EPYC, Intel Xeon).", "DD-RSH-CAM relaxation, with a search for lower states, in our DFT code, 10 runs (80 atoms): 386 to 5,381 s each on 8 vCPUs (AMD EPYC, Intel Xeon).", "DD-RSH-CAM band edges of the host in our DFT code (10 atoms): 30 s on 16 vCPUs (AMD EPYC).", "DD-RSH-CAM relaxation of the host's own cell in our DFT code (10 atoms): 57 s on 8 vCPUs (AMD EPYC).", "DD-RSH-CAM band edges of the host in our DFT code (10 atoms): 84 s on 8 vCPUs (Intel Xeon).", "HSE06 single point of a reference in our DFT code, 2 runs (1 atoms): 10 to 38 s each on 8 vCPUs (AMD EPYC).", "r²SCAN single point, with a search for lower states, in our DFT code, 6 runs (80 atoms): 29 to 212 s each on 8 vCPUs (AMD EPYC, Intel Xeon).", "r²SCAN single point of a reference in our DFT code, 2 runs (1 atoms): 3 to 4 s each on 8 vCPUs (AMD EPYC).", "G₀W₀ of the host in our DFT code (10 atoms): 11 s on 16 vCPUs (AMD EPYC).", "G₀W₀ of a doped supercell in our DFT code, 2 runs (80 atoms): 71 to 72 s each on 16 vCPUs (Intel Xeon)."]}